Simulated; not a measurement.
{"formula": "Sr3GeSe4", "space_group": "Pmn2_1", "property": "refractive index and optical absorption", "method": {"name": "r²SCAN+rVV10 by independent particles, moved to HSE06's gap, without excitons, local fields, phonons or spin–orbit coupling", "program": "dft", "known_error": "In our tests on 54 crystals with direct gaps over 1.2 eV, it missed the refractive index measured below the gap by 3% on average, while Abbe numbers were about a quarter too high, and absorption near the edge was often only half the measured."}, "notes": ["The onsets share the error of HSE06's gap. In our tests on 150 semiconductors to which it gave 1 to 4 eV, HSE06 missed the measured gap by 0.3 eV on average, and was up to about 1 eV too narrow in ionic ones.", "Coordinates of k are in the reciprocal axes of the conventional cell.", "The remaining notes are on the crystal's structure and ground state.", "The gap in r²SCAN+rVV10 is typically 20 to 30% too narrow, by our tests."], "values": {"refractive_index_at_long_wavelengths": 2.45, "electronic_permittivity": 6.0, "refractive_index_at_589_nm": 2.68, "refractive_index_at_589_nm_by_polarisation": {"along a": 2.7, "along b": 2.67, "along c": 2.67}, "birefringence_at_long_wavelengths": 0.052, "birefringence_at_589_nm": 0.032, "abbe_number": null, "onset_of_direct_absorption_at_1_per_μm_eV": 2.51, "onset_above_band_gap_eV": 0.0, "onset_of_direct_absorption_at_10_per_μm_eV": 3.14, "direct_absorption_at_589_nm_per_μm": 0, "efficiency_of_an_ideal_solar_cell_0.5_μm_thick_by_direct_absorption_percent": 12.1}, "structure": {"cell": {"a": 12.284, "b": 6.188, "c": 6.188}, "sites": [["Sr", "2a", 0, 0.2453, 0], ["Sr", "4b", 0.2499, 0.2488, 0.499], ["Ge", "2a", 0, 0.7816, 0.4642], ["Se", "2a", 0, 0.1922, 0.4971], ["Se", "2a", 0, 0.7484, 0.0538], ["Se", "4b", 0.2456, 0.7493, 0.4976]], "relaxed_in": "r²SCAN+rVV10", "starting_structure": "a calculated one from the Alexandria database"}, "ground_state": {"method": "r²SCAN+rVV10", "program": "dft", "energy_above_hull_meV_per_atom": 49, "magnetic_order": "none"}, "notes_on_the_results": {"notes": ["Every transition is moved up by 0.36 eV, which makes the least direct gap 2.51 eV, as in HSE06. That is also its band gap.", "The transition across r²SCAN+rVV10's least direct gap, at the zone-boundary point k = (0.5, 0.5, 0.5), is allowed: its Kane energy 2|p|²/m is 2.30 eV, as a mean over polarisations (0.12 along a, 3.5 along b and 3.3 along c). Several states lie at each end, and the Kane energy is summed over those at one end.", "Some polarisation reaches 1 per μm at 2.51 eV, and at 3.21 eV all of them do, a spread of 0.69 eV. By axis, it is first reached at 3.21 eV along a, 2.51 eV along b and 2.51 eV along c.", "Up to 10 eV, the mean ε₂, smoothed by 0.1 eV, has peaks of 5.9 at 3.7 eV and 10 at 4.6 eV.", "The mean index rises by 0.3523 from 656 to 486 nm, for an Abbe number of 4.8, which doesn't count, since the crystal absorbs at or near those wavelengths.", "Sunlight (AM1.5G) offers 6.1 mA/cm² above the band gap of 2.51 eV, of which a film 500 nm thick on a mirror, with no reflection at its front, absorbs 5.9. With only the radiative loss of a perfect absorber with that gap, a film's efficiency would be 12.1%."]}, "run_times": {"this_property": ["HSE06 single point with band energies (16 atoms, 18 k-points, bands at 8 k-points): 39 s on 16 vCPUs (AMD EPYC).", "r²SCAN+rVV10 single point with independent-particle optics (16 atoms, 48 k-points, 24-point k-mesh for the optics, 221 bands, k·p interpolation between the k-points): 2.1 min on 4 vCPUs (AMD EPYC).", "r²SCAN+rVV10 single point with independent-particle optics (16 atoms, 48 k-points, 1 k-point for the optics, 60 empty bands): 65 s on 4 vCPUs (AMD EPYC).", "Together these used 23 vCPU-minutes."]}}